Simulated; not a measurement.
{"formula": "K4SnO4", "space_group": "P-1", "property": "point defect", "of": {"defect": "interstitial H"}, "method": {"name": "DD-RSH-CAM supercell at one k-point, with the atoms held where r²SCAN left them after a search in PBEsol, and corrected for its size", "program": "VASP 6.6.1, with our DFT code for the band gap and the permittivities, and pydefect 0.10.1 for the correction"}, "notes": ["Charges from +1 to −1 were calculated, in a supercell of 54 atoms whose images lie 10.7 Å apart. There, at one mean-value k-point, away from Γ, VASP relaxed eleven defect structures with PBEsol, and then, with r²SCAN, the best at each charge that the defect held. A relaxation stops, often at its first step in the second functional, once it is predicted to gain under 4 meV more in the first or 8 meV in the second, and that gain is counted. One that runs out of steps may have up to 50 meV left. The size correction (after Kumagai and Oba) uses a static permittivity of 6.7 to 8.1 by axis.", "VASP then ran DD-RSH-CAM on four of the defect's structures and on the perfect cell, with the atoms held. Those are the states that were stable in r²SCAN or might become so, and the hybrid hasn't tested any other charge. The valence-band top is the perfect cell's highest level, moved by r²SCAN's step from its k-point to the true top, and the gap of 6.4 eV is DD-RSH-CAM's by our DFT code. These values leave out spin–orbit coupling, which hardly changes the ground state's gap. DD-RSH-CAM's share of exact exchange falls from 100% at short range to 37% at long range, which is the inverse of the crystal's electronic permittivity, and is half way between at 0.4 Å.", "Only its likeliest places were calculated, so a lower one may have been missed. Only the nearest neighbours are listed, so longer bonds may be left out.", "In our tests on nine oxides of Zn, Cd or main-group metals, DD-RSH-CAM's gap was always wider than the measured one, by 0.7 eV on average. So this gap may be too wide, and levels may lie nearer one edge or both than is given.", "The remaining notes are on the crystal's structure and ground state.", "The gap in r²SCAN is typically 20 to 30% too narrow, by our tests."], "caution": "Some of these results are doubtful; see the notes after them.", "values": {"host_band_gap_eV": 6.39, "stable_charges": [1, -1], "further_charges_may_be_stable": true, "transition_levels": [{"charges": "+1/-1", "above_valence_band_eV": 5.28, "below_conduction_band_eV": 1.11}]}, "structure": {"cell": {"a": 6.502, "b": 6.516, "c": 9.736, "alpha": 71.77, "beta": 79.76, "gamma": 67.15}, "sites": [["K", "2i", 0.2224, 0.4604, 0.1157], ["K", "2i", 0.2417, 0.2622, 0.5258], ["K", "2i", 0.2573, 0.9129, 0.3314], ["K", "2i", 0.2746, 0.0112, 0.9409], ["Sn", "2i", 0.2785, 0.6549, 0.7467], ["O", "2i", 0.0327, 0.7964, 0.8787], ["O", "2i", 0.1324, 0.66, 0.585], ["O", "2i", 0.4641, 0.3419, 0.8544], ["O", "2i", 0.4679, 0.8468, 0.6921]], "relaxed_in": "r²SCAN", "starting_structure": "a measured one from the Crystallography Open Database"}, "ground_state": {"method": "r²SCAN", "program": "our DFT code", "energy_above_hull_meV_per_atom": 0, "magnetic_order": "none"}, "notes_on_the_results": {"notes": ["As the Fermi level rises through the gap, the defect's charge goes from +1 to −1. (+1/−1) lies 5.28 eV above the valence-band top and 1.11 eV below the conduction-band bottom. It takes more than one electron at once (negative U), and there the charge 0 lies 0.12 eV higher.", "Counting from the valence-band top, the study from r²SCAN's energies, in HSE06's gap of 4.0 eV, has (+1/0) at 2.70 eV. That puts (+1/0) 1.31 eV below HSE06's conduction-band bottom. That study's energy at a charge of 0 isn't plain r²SCAN's, whose self-interaction tends to spread a carrier. The trapped electron's energy is taken from its orbital, as calculated in the same structure without that carrier. Not all of that study's levels are settled.", "At a charge of +1, it has 1 O at 1.04 Å, and 3 O atoms have moved 0.6 to 0.7 Å towards it. At a charge of −1, it has 1 Sn at 2.00 Å and 4 K at 2.53 to 2.78 Å.", "With self-interaction taken out, the study in r²SCAN traps an electron 1.31 eV from the conduction-band bottom, at a charge of 0. Methods can differ by half an eV or more on such a carrier, even on one structure.", "No starting structure put a second electron into the first one's distortion, so a state with two may lie lower than any here, which would deepen its level or add one."], "on_the_method": {"known_error": "This sort of defect wasn't checked systematically, but donors' levels deeper than 0.1 eV were 0.4 eV from measured ones on average, and anion vacancies' 0.2 eV."}}, "run_times": {"this_property": ["Our DFT code, r²SCAN DFPT permittivity and Born charges with their ground state (18 atoms, 32 k-points, further k-points of its own for the field's response): 27 s on 16 vCPUs (Intel Xeon).", "Our DFT code, RPA@r²SCAN dielectric matrix at one q-point with its ground state (18 atoms, 4 k-points, 1,503 empty bands, 150 eV screening cutoff): 59 s on 16 vCPUs (AMD EPYC).", "Our DFT code, DD-RSH-CAM single point (18 atoms, 32 k-points): 3.1 min on 16 vCPUs (Intel Xeon).", "Our DFT code, DD-RSH-CAM's screened stand-in single point with band energies (18 atoms, 32 k-points, bands at 1 k-point): 3.6 min on 16 vCPUs (AMD EPYC).", "Our DFT code, r²SCAN single point (18 atoms, 32 k-points): 11 s on 4 vCPUs (AMD EPYC 9R14).", "Our DFT code, HSE06 single point with band energies (18 atoms, 32 k-points, bands at 1 k-point): 6.8 min on 16 vCPUs (AMD EPYC).", "Our DFT code, r²SCAN single point with band energies (18 atoms, 60 k-points, bands at 4 k-points): 9 s on 16 vCPUs (AMD EPYC).", "Our DFT code, r²SCAN DFPT Γ-point phonons, permittivity and Born charges with their ground state (18 atoms, 32 k-points, further k-points of its own for the field's response): 52 s on 16 vCPUs (AMD EPYC).", "pydefect, finite-size charge corrections, 19 runs: 2 to 3 s each on 4 vCPUs, summing to 39 s.", "Its runs, timed or not, include those on the perfect crystal, and the semilocal search for the defect's structures."]}}